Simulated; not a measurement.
{"series": "on hydroxylated monoclinic ZrO₂(-111), with 4.5 bridging OH per nm²: first HfL₄ binds at O–H and loses L as HL; and in this step H₂O replaces the grafted group's L with OH, releasing HL", "what_changes": "the ligand L", "about": "These values are gathered from the members' own records, and the series may have further members that aren't given here. A pair of members is compared in the methods that have both. The methods disagree on it if two put it in opposite orders, each by more than any stated margin, and it's otherwise too close to tell if one is within that margin. Signs are counted likewise. A percentage is null where the mean size is within the margin. Agreement between methods doesn't show that they're right.", "quantities": [{"quantity": "the barrier from the lowest earlier minimum on the surface to the saddle, in eV", "methods_and_checks": ["Plane-wave PAW DFT on slabs in the DFT code, with no zero-point terms. A learned potential proposed the structures, r²SCAN+rVV10 converged them, and any other method is a single point on those. This sort of step missed our check against measurements. Against 4 measured apparent activation energies, of silanes with silica's OH and of water with Al–CH₃, with zero-point terms added, r²SCAN+rVV10 was off by 0.27 eV on average (31% of their mean size), and too low in 2. On the same structures the error was 0.26 eV (30%) in HSE06-D3(BJ), 0.28 eV (33%) in rev-vdW-DF2, 0.48 eV (56%) in RPBE. Of 5 differences over 0.3 eV between those cases, r²SCAN+rVV10 had the right sign in 3, and was off by 0.45 eV (55%) on average. One reference was measured in supercritical CO₂, and one is our slope through two measured rates. No barrier of a metal precursor, or on a nitride, was checked. As a rough test of energies, one molecule's ligand exchanges in r²SCAN+rVV10 released this share of a whole cycle's measured heat, which includes the film's condensation: 72% for Al₂O₃. RPBE has no dispersion term, so can put a state that dispersion binds, as it does a large adsorbed molecule, far too high. The methods' agreement is therefore also counted without it."], "members": [{"member": "Cl", "note": "Only a part of the step has a saddle."}, {"member": "NEtMe", "note": "Its own record lists a doubt. It counts from the gas bound at another site.", "r²SCAN+rVV10": 1.12, "HSE06-D3(BJ)": 1.15, "rev-vdW-DF2": 1.05, "RPBE": 0.82, "ωB97M-V": 1.24}, {"member": "NMe₂", "note": "Its own record lists a doubt. It counts from the gas bound at another site.", "r²SCAN+rVV10": 1.29, "HSE06-D3(BJ)": 1.33, "rev-vdW-DF2": 1.23, "RPBE": 1.14, "ωB97M-V": 1.39}], "agreement": {"margin": 0.03, "all methods but RPBE": {"on_each_member's_sign": {"agree": 2, "disagree": 0}, "on_each_pair's_order": {"agree": 1, "disagree": 0}}, "all methods": {"on_each_member's_sign": {"agree": 2, "disagree": 0}, "on_each_pair's_order": {"agree": 1, "disagree": 0}}, "HSE06-D3(BJ) against r²SCAN+rVV10": {"on_each_member's_sign": {"agree": 2, "disagree": 0}, "on_each_pair's_order": {"agree": 1, "disagree": 0}, "mean_difference": 0.035, "mean_absolute_difference_as_percent_of_the_mean_size": 2.9, "mean_absolute_difference_in_changes_between_members_as_percent_of_their_mean_size": 5.9}, "rev-vdW-DF2 against r²SCAN+rVV10": {"on_each_member's_sign": {"agree": 2, "disagree": 0}, "on_each_pair's_order": {"agree": 1, "disagree": 0}, "mean_difference": -0.065, "mean_absolute_difference_as_percent_of_the_mean_size": 5.4, "mean_absolute_difference_in_changes_between_members_as_percent_of_their_mean_size": 5.9}, "ωB97M-V against r²SCAN+rVV10": {"on_each_member's_sign": {"agree": 2, "disagree": 0}, "on_each_pair's_order": {"agree": 1, "disagree": 0}, "mean_difference": 0.11, "mean_absolute_difference_as_percent_of_the_mean_size": 9.1, "mean_absolute_difference_in_changes_between_members_as_percent_of_their_mean_size": 11.8}, "RPBE against r²SCAN+rVV10": {"on_each_member's_sign": {"agree": 2, "disagree": 0}, "on_each_pair's_order": {"agree": 1, "disagree": 0}, "mean_difference": -0.225, "mean_absolute_difference_as_percent_of_the_mean_size": 18.7, "mean_absolute_difference_in_changes_between_members_as_percent_of_their_mean_size": 88.2}}}, {"quantity": "the largest rise on the whole way from the reactants to the products, any desorption included, in eV", "methods_and_checks": ["Plane-wave PAW DFT on slabs in the DFT code, with no zero-point terms. A learned potential proposed the structures, r²SCAN+rVV10 converged them, and any other method is a single point on those. This sort of step missed our check against measurements. Against 4 measured apparent activation energies, of silanes with silica's OH and of water with Al–CH₃, with zero-point terms added, r²SCAN+rVV10 was off by 0.27 eV on average (31% of their mean size), and too low in 2. On the same structures the error was 0.26 eV (30%) in HSE06-D3(BJ), 0.28 eV (33%) in rev-vdW-DF2, 0.48 eV (56%) in RPBE. Of 5 differences over 0.3 eV between those cases, r²SCAN+rVV10 had the right sign in 3, and was off by 0.45 eV (55%) on average. One reference was measured in supercritical CO₂, and one is our slope through two measured rates. No barrier of a metal precursor, or on a nitride, was checked. As a rough test of energies, one molecule's ligand exchanges in r²SCAN+rVV10 released this share of a whole cycle's measured heat, which includes the film's condensation: 72% for Al₂O₃. RPBE has no dispersion term, so can put a state that dispersion binds, as it does a large adsorbed molecule, far too high. The methods' agreement is therefore also counted without it."], "members": [{"member": "Cl", "note": "Its own record lists a doubt. It counts from the gas bound at another site.", "r²SCAN+rVV10": 1.88, "HSE06-D3(BJ)": 1.93, "rev-vdW-DF2": 1.66, "RPBE": 1.13, "ωB97M-V": 1.85}, {"member": "NEtMe", "note": "Its own record lists a doubt. It counts from the gas bound at another site.", "r²SCAN+rVV10": 1.12, "HSE06-D3(BJ)": 1.15, "rev-vdW-DF2": 1.05, "RPBE": 0.82, "ωB97M-V": 1.24}, {"member": "NMe₂", "note": "Its own record lists a doubt. It counts from the gas bound at another site.", "r²SCAN+rVV10": 1.29, "HSE06-D3(BJ)": 1.33, "rev-vdW-DF2": 1.23, "RPBE": 1.14, "ωB97M-V": 1.39}], "agreement": {"margin": 0.03, "all methods but RPBE": {"on_each_member's_sign": {"agree": 3, "disagree": 0}, "on_each_pair's_order": {"agree": 3, "disagree": 0}}, "all methods": {"on_each_member's_sign": {"agree": 3, "disagree": 0}, "on_each_pair's_order": {"agree": 2, "disagree": 0, "too_close_to_tell": 1}}, "HSE06-D3(BJ) against r²SCAN+rVV10": {"on_each_member's_sign": {"agree": 3, "disagree": 0}, "on_each_pair's_order": {"agree": 3, "disagree": 0}, "mean_difference": 0.04, "mean_absolute_difference_as_percent_of_the_mean_size": 2.8, "mean_absolute_difference_in_changes_between_members_as_percent_of_their_mean_size": 2.6}, "rev-vdW-DF2 against r²SCAN+rVV10": {"on_each_member's_sign": {"agree": 3, "disagree": 0}, "on_each_pair's_order": {"agree": 3, "disagree": 0}, "mean_difference": -0.117, "mean_absolute_difference_as_percent_of_the_mean_size": 8.2, "mean_absolute_difference_in_changes_between_members_as_percent_of_their_mean_size": 21.1}, "ωB97M-V against r²SCAN+rVV10": {"on_each_member's_sign": {"agree": 3, "disagree": 0}, "on_each_pair's_order": {"agree": 3, "disagree": 0}, "mean_difference": 0.0633, "mean_absolute_difference_as_percent_of_the_mean_size": 5.8, "mean_absolute_difference_in_changes_between_members_as_percent_of_their_mean_size": 19.7}, "RPBE against r²SCAN+rVV10": {"on_each_member's_sign": {"agree": 3, "disagree": 0}, "on_each_pair's_order": {"agree": 2, "disagree": 0, "too_close_to_tell": 1}, "mean_difference": -0.4, "mean_absolute_difference_as_percent_of_the_mean_size": 28.0, "mean_absolute_difference_in_changes_between_members_as_percent_of_their_mean_size": 78.9}}}, {"quantity": "the saddle's energy from the gas, in eV", "methods_and_checks": ["Plane-wave PAW DFT on slabs in the DFT code, with no zero-point terms. A learned potential proposed the structures, r²SCAN+rVV10 converged them, and any other method is a single point on those. This sort of step missed our check against measurements. Against 4 measured apparent activation energies, of silanes with silica's OH and of water with Al–CH₃, with zero-point terms added, r²SCAN+rVV10 was off by 0.27 eV on average (31% of their mean size), and too low in 2. On the same structures the error was 0.26 eV (30%) in HSE06-D3(BJ), 0.28 eV (33%) in rev-vdW-DF2, 0.48 eV (56%) in RPBE. Of 5 differences over 0.3 eV between those cases, r²SCAN+rVV10 had the right sign in 3, and was off by 0.45 eV (55%) on average. One reference was measured in supercritical CO₂, and one is our slope through two measured rates. No barrier of a metal precursor, or on a nitride, was checked. As a rough test of energies, one molecule's ligand exchanges in r²SCAN+rVV10 released this share of a whole cycle's measured heat, which includes the film's condensation: 72% for Al₂O₃. RPBE has no dispersion term, so can put a state that dispersion binds, as it does a large adsorbed molecule, far too high. The methods' agreement is therefore also counted without it."], "members": [{"member": "Cl", "note": "Only a part of the step has a saddle."}, {"member": "NEtMe", "note": "Its own record lists a doubt.", "r²SCAN+rVV10": -0.19, "HSE06-D3(BJ)": -0.07, "rev-vdW-DF2": -0.09, "RPBE": 0.31, "ωB97M-V": -0.07}, {"member": "NMe₂", "note": "Its own record lists a doubt.", "r²SCAN+rVV10": 0.03, "HSE06-D3(BJ)": 0.15, "rev-vdW-DF2": 0.12, "RPBE": 0.59, "ωB97M-V": 0.13}], "agreement": {"margin": 0.03, "all methods but RPBE": {"on_each_member's_sign": {"agree": 1, "disagree": 0, "too_close_to_tell": 1}, "on_each_pair's_order": {"agree": 1, "disagree": 0}}, "all methods": {"on_each_member's_sign": {"agree": 0, "disagree": 1, "too_close_to_tell": 1}, "on_each_pair's_order": {"agree": 1, "disagree": 0}}, "HSE06-D3(BJ) against r²SCAN+rVV10": {"on_each_member's_sign": {"agree": 1, "disagree": 0, "too_close_to_tell": 1}, "on_each_pair's_order": {"agree": 1, "disagree": 0}, "mean_difference": 0.12, "mean_absolute_difference_as_percent_of_the_mean_size": 109.1, "mean_absolute_difference_in_changes_between_members_as_percent_of_their_mean_size": 0.0}, "rev-vdW-DF2 against r²SCAN+rVV10": {"on_each_member's_sign": {"agree": 1, "disagree": 0, "too_close_to_tell": 1}, "on_each_pair's_order": {"agree": 1, "disagree": 0}, "mean_difference": 0.095, "mean_absolute_difference_as_percent_of_the_mean_size": 86.4, "mean_absolute_difference_in_changes_between_members_as_percent_of_their_mean_size": 4.5}, "ωB97M-V against r²SCAN+rVV10": {"on_each_member's_sign": {"agree": 1, "disagree": 0, "too_close_to_tell": 1}, "on_each_pair's_order": {"agree": 1, "disagree": 0}, "mean_difference": 0.11, "mean_absolute_difference_as_percent_of_the_mean_size": 100.0, "mean_absolute_difference_in_changes_between_members_as_percent_of_their_mean_size": 9.1}, "RPBE against r²SCAN+rVV10": {"on_each_member's_sign": {"agree": 0, "disagree": 1, "too_close_to_tell": 1}, "on_each_pair's_order": {"agree": 1, "disagree": 0}, "mean_difference": 0.53, "mean_absolute_difference_as_percent_of_the_mean_size": 481.8, "mean_absolute_difference_in_changes_between_members_as_percent_of_their_mean_size": 27.3}}}, {"quantity": "the adsorption energy, in eV", "methods_and_checks": ["Plane-wave PAW DFT on slabs in the DFT code, with no zero-point terms. A learned potential proposed the structures, r²SCAN+rVV10 converged them, and any other method is a single point on those. This sort of step missed our check against measurements. Against 4 measured apparent activation energies, of silanes with silica's OH and of water with Al–CH₃, with zero-point terms added, r²SCAN+rVV10 was off by 0.27 eV on average (31% of their mean size), and too low in 2. On the same structures the error was 0.26 eV (30%) in HSE06-D3(BJ), 0.28 eV (33%) in rev-vdW-DF2, 0.48 eV (56%) in RPBE. Of 5 differences over 0.3 eV between those cases, r²SCAN+rVV10 had the right sign in 3, and was off by 0.45 eV (55%) on average. One reference was measured in supercritical CO₂, and one is our slope through two measured rates. No barrier of a metal precursor, or on a nitride, was checked. As a rough test of energies, one molecule's ligand exchanges in r²SCAN+rVV10 released this share of a whole cycle's measured heat, which includes the film's condensation: 72% for Al₂O₃. RPBE has no dispersion term, so can put a state that dispersion binds, as it does a large adsorbed molecule, far too high. The methods' agreement is therefore also counted without it."], "members": [{"member": "Cl", "note": "Its own record lists a doubt.", "r²SCAN+rVV10": -1.41, "HSE06-D3(BJ)": -1.36, "rev-vdW-DF2": -1.25, "RPBE": -0.71, "ωB97M-V": -1.39}, {"member": "NEtMe", "note": "Its own record lists a doubt.", "r²SCAN+rVV10": -1.3, "HSE06-D3(BJ)": -1.22, "rev-vdW-DF2": -1.14, "RPBE": -0.51, "ωB97M-V": -1.31}, {"member": "NMe₂", "note": "Its own record lists a doubt.", "r²SCAN+rVV10": -1.25, "HSE06-D3(BJ)": -1.19, "rev-vdW-DF2": -1.11, "RPBE": -0.55, "ωB97M-V": -1.26}], "agreement": {"margin": 0.03, "all methods but RPBE": {"on_each_member's_sign": {"agree": 3, "disagree": 0}, "on_each_pair's_order": {"agree": 2, "disagree": 0, "too_close_to_tell": 1}}, "all methods": {"on_each_member's_sign": {"agree": 3, "disagree": 0}, "on_each_pair's_order": {"agree": 2, "disagree": 1}}, "HSE06-D3(BJ) against r²SCAN+rVV10": {"on_each_member's_sign": {"agree": 3, "disagree": 0}, "on_each_pair's_order": {"agree": 2, "disagree": 0, "too_close_to_tell": 1}, "mean_difference": 0.0633, "mean_absolute_difference_as_percent_of_the_mean_size": 4.8, "mean_absolute_difference_in_changes_between_members_as_percent_of_their_mean_size": 18.8}, "rev-vdW-DF2 against r²SCAN+rVV10": {"on_each_member's_sign": {"agree": 3, "disagree": 0}, "on_each_pair's_order": {"agree": 2, "disagree": 0, "too_close_to_tell": 1}, "mean_difference": 0.153, "mean_absolute_difference_as_percent_of_the_mean_size": 11.6, "mean_absolute_difference_in_changes_between_members_as_percent_of_their_mean_size": 12.5}, "ωB97M-V against r²SCAN+rVV10": {"on_each_member's_sign": {"agree": 3, "disagree": 0}, "on_each_pair's_order": {"agree": 3, "disagree": 0}, "mean_difference": 0.0, "mean_absolute_difference_as_percent_of_the_mean_size": 1.0, "mean_absolute_difference_in_changes_between_members_as_percent_of_their_mean_size": 18.8}, "RPBE against r²SCAN+rVV10": {"on_each_member's_sign": {"agree": 3, "disagree": 0}, "on_each_pair's_order": {"agree": 2, "disagree": 1}, "mean_difference": 0.73, "mean_absolute_difference_as_percent_of_the_mean_size": 55.3, "mean_absolute_difference_in_changes_between_members_as_percent_of_their_mean_size": 56.3}}}, {"quantity": "the reaction energy, in eV", "methods_and_checks": ["Plane-wave PAW DFT on slabs in the DFT code, with no zero-point terms. A learned potential proposed the structures, r²SCAN+rVV10 converged them, and any other method is a single point on those. This sort of step missed our check against measurements. Against 4 measured apparent activation energies, of silanes with silica's OH and of water with Al–CH₃, with zero-point terms added, r²SCAN+rVV10 was off by 0.27 eV on average (31% of their mean size), and too low in 2. On the same structures the error was 0.26 eV (30%) in HSE06-D3(BJ), 0.28 eV (33%) in rev-vdW-DF2, 0.48 eV (56%) in RPBE. Of 5 differences over 0.3 eV between those cases, r²SCAN+rVV10 had the right sign in 3, and was off by 0.45 eV (55%) on average. One reference was measured in supercritical CO₂, and one is our slope through two measured rates. No barrier of a metal precursor, or on a nitride, was checked. As a rough test of energies, one molecule's ligand exchanges in r²SCAN+rVV10 released this share of a whole cycle's measured heat, which includes the film's condensation: 72% for Al₂O₃. RPBE has no dispersion term, so can put a state that dispersion binds, as it does a large adsorbed molecule, far too high. The methods' agreement is therefore also counted without it."], "members": [{"member": "Cl", "note": "Its own record lists a doubt.", "r²SCAN+rVV10": 0.07, "HSE06-D3(BJ)": 0.16, "rev-vdW-DF2": 0.08, "RPBE": -0.01, "ωB97M-V": 0.07}, {"member": "NEtMe", "note": "Its own record lists a doubt.", "r²SCAN+rVV10": -0.85, "HSE06-D3(BJ)": -0.73, "rev-vdW-DF2": -0.83, "RPBE": -1.65, "ωB97M-V": -0.78}, {"member": "NMe₂", "note": "Its own record lists a doubt.", "r²SCAN+rVV10": -0.84, "HSE06-D3(BJ)": -0.76, "rev-vdW-DF2": -0.81, "RPBE": -1.42, "ωB97M-V": -0.8}], "agreement": {"margin": 0.03, "all methods but RPBE": {"on_each_member's_sign": {"agree": 3, "disagree": 0}, "on_each_pair's_order": {"agree": 2, "disagree": 0, "too_close_to_tell": 1}}, "all methods": {"on_each_member's_sign": {"agree": 2, "disagree": 0, "too_close_to_tell": 1}, "on_each_pair's_order": {"agree": 2, "disagree": 0, "too_close_to_tell": 1}}, "HSE06-D3(BJ) against r²SCAN+rVV10": {"on_each_member's_sign": {"agree": 3, "disagree": 0}, "on_each_pair's_order": {"agree": 2, "disagree": 0, "too_close_to_tell": 1}, "mean_difference": 0.0967, "mean_absolute_difference_as_percent_of_the_mean_size": 16.5, "mean_absolute_difference_in_changes_between_members_as_percent_of_their_mean_size": 4.3}, "rev-vdW-DF2 against r²SCAN+rVV10": {"on_each_member's_sign": {"agree": 3, "disagree": 0}, "on_each_pair's_order": {"agree": 2, "disagree": 0, "too_close_to_tell": 1}, "mean_difference": 0.02, "mean_absolute_difference_as_percent_of_the_mean_size": 3.4, "mean_absolute_difference_in_changes_between_members_as_percent_of_their_mean_size": 2.2}, "ωB97M-V against r²SCAN+rVV10": {"on_each_member's_sign": {"agree": 3, "disagree": 0}, "on_each_pair's_order": {"agree": 2, "disagree": 0, "too_close_to_tell": 1}, "mean_difference": 0.0367, "mean_absolute_difference_as_percent_of_the_mean_size": 6.2, "mean_absolute_difference_in_changes_between_members_as_percent_of_their_mean_size": 7.6}, "RPBE against r²SCAN+rVV10": {"on_each_member's_sign": {"agree": 2, "disagree": 0, "too_close_to_tell": 1}, "on_each_pair's_order": {"agree": 2, "disagree": 0, "too_close_to_tell": 1}, "mean_difference": -0.487, "mean_absolute_difference_as_percent_of_the_mean_size": 83.0, "mean_absolute_difference_in_changes_between_members_as_percent_of_their_mean_size": 78.3}}}]}